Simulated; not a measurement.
{"formula": "Ti5Rh4Au", "space_group": "Pmmm", "property": "Mössbauer parameters", "of": {"nucleus": "197Au"}, "method": {"name": "r²SCAN", "program": "dft", "known_error": "Those of linear gold(I) were 11 to 38% too small, and those of square-planar gold(III) up to 1.9 mm/s off, most of all where the measured one is near zero. These runs use the DFT code's usual PAW data, as the ground state did."}, "notes": ["The hyperfine field rests on the calculated magnetic order, leaves out its orbital and dipolar parts, which can be as large, and isn't given as a value. It has hardly been tested at this nucleus, and may be several times off.", "Spin–orbit coupling is left out, which can move the gradients at and beside Au. In our tests it moved some heavy elements' by next to nothing, and Bi's in Bi₂Se₃ by over half.", "The gradients are those of the magnetic state, whose order, uneven filling of the orbitals or slight distortion can give a site a gradient or an asymmetry that the structure's symmetry forbids.", "The line was fitted to shifts from −1.47 to +2.45 mm/s, so one outside that range may be further off.", "The remaining notes are on the crystal's structure and ground state.", "r²SCAN can give a metal moments that are too large, or that the real one lacks, and can choose the wrong order."], "caution": "Some of these results are doubtful; see the notes after them.", "values": {"sites": {"Au1": {"isomer_shift_mm_per_s": null, "quadrupole_splitting_mm_per_s": -1.5, "Vzz_1e21_V_per_m2": -14.1, "asymmetry": 0.15, "Vzz_axis": "along c", "contact_hyperfine_field_T": null}, "Au2": {"isomer_shift_mm_per_s": null, "quadrupole_splitting_mm_per_s": 0.4, "Vzz_1e21_V_per_m2": 3.41, "asymmetry": 0.79, "Vzz_axis": "along b (towards a neighbouring Au)", "contact_hyperfine_field_T": null}}}, "structure": {"cell": {"a": 2.937, "b": 5.915, "c": 17.481}, "sites": [["Ti", "2m", 0, 0.2336, 0], ["Ti", "4u", 0, 0.2374, 0.3871], ["Ti", "4u", 0, 0.2627, 0.1933], ["Rh", "2s", 0.5, 0, 0.1068], ["Rh", "2s", 0.5, 0, 0.2809], ["Rh", "2t", 0.5, 0.5, 0.0884], ["Rh", "2t", 0.5, 0.5, 0.2936], ["Au", "1d", 0.5, 0, 0.5], ["Au", "1h", 0.5, 0.5, 0.5]], "relaxed_in": "r²SCAN", "starting_structure": "a calculated one from the Alexandria database"}, "ground_state": {"method": "r²SCAN", "program": "dft", "energy_above_hull_meV_per_atom": 25, "magnetic_order": "antiferromagnetic", "kind_of_order_is_decided_in_this_method": false}, "notes_on_the_results": {"notes": ["The parameters are for atoms at rest. Velocities are for the γ ray of 77.3 keV. The splitting has the sign of eQVzz, for the ground level's tabulated quadrupole moment Q of +547 mb (Stone, IAEA, INDC(NDS)-0833, 2021). A site's number counts its element's sites in the structure's order.", "At Au1 the isomer shift comes out as +4.93 mm/s.", "At Au1, a coarser mesh of k-points changes the quadrupole splitting by 0.08 mm/s.", "At Au1 the calculation gives a contact hyperfine field of size 64.1 T.", "At Au2 the isomer shift comes out as +4.18 mm/s.", "At Au2, a coarser mesh of k-points changes the quadrupole splitting by 0.03 mm/s.", "At Au2 the calculation gives a contact hyperfine field of zero.", "By Löwdin's projections in the DFT code, Au1's d orbitals hold 9.58 electrons, and dxy + dx²−y² − (dxz + dyz)/2 − dz² is +0.04, with z along the axis of Vzz; Au2's d orbitals hold 9.61 electrons, and dxy + dx²−y² − (dxz + dyz)/2 − dz² is −0.01, with z along the axis of Vzz. These counts move charge from anions to cations, so they compare only between sites with like neighbours, and to about 0.03 electron. A positive imbalance makes Vzz more positive, but uneven p orbitals, which aren't counted, often outweigh it.", "The isomer shift is against a source in Pt, from the density at the nucleus by a straight line that is fitted to the measured shifts of 12 sites. It misses those by nearly a fifth of their range, so the shift isn't given as a value.", "The remaining notes are on the crystal's structure and ground state.", "The crystal's relaxation began in space group P4/mmm with 10 atoms in the primitive cell, and didn't keep that symmetry.", "Against the structure on which the magnetic orders were first compared, the lowest one's relaxation shifts atoms by up to 0.25 Å."]}, "run_times": {"this_property": ["r²SCAN single point with electric field gradients (40 atoms, 216 k-points, spin-polarised): 9.2 min on 16 vCPUs (Intel Xeon).", "r²SCAN single point with electric field gradients on a coarser k-mesh as a check (40 atoms, 84 k-points, spin-polarised): 3.0 min on 16 vCPUs (Intel Xeon).", "r²SCAN single point (40 atoms, 144 k-points, spin-polarised): 4.9 min on 16 vCPUs (AMD EPYC).", "Together these used 4.6 vCPU-hours."]}}